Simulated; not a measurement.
{"formula": "HoN", "space_group": "Fm-3m", "property": "infrared spectrum", "method": {"name": "r²SCAN, from the harmonic vibrations at Γ and the Born charges", "program": "our DFT code", "known_error": "In our tests of r²SCAN on 200 measured infrared and Raman lines of 41 crystals, half of the frequencies were within 1.6% and nine in ten within 7%, soft ones worst, but no intensity was compared with a measurement; none of those tests used our PAW files with 4f in the core."}, "notes": ["In our runs in r²SCAN the transverse optical mode of such rare-earth nitrides was soft, and imaginary in LaN, NdN and SmN, whose measured structures are cubic. Other calculations also find cubic LaN unstable at 0 K, but stable at 500 K (Chen et al., arXiv:2104.12879). So the real mode may be much stiffer at room temperature, and any value that rests on it is doubtful.", "By symmetry, the optical modes are T1u, seen in infrared spectra alone.", "The lines are at their harmonic, transverse frequencies. Stability away from Γ wasn't calculated. Intensities are areas, averaged over directions and for a mole of the formula as it's written. A relative one has the largest as 100. Only the main shares of the kinetic energy are given.", "The remaining notes are on the crystal's structure and ground state.", "Ho is calculated as trivalent, with its 4f electrons held in the core, so their moment and levels are left out. Its PAW file is pslibrary's, regenerated with an added f projector that was set by agreement with VASP."], "caution": "The crystal's structure or ground state is in some doubt; see the notes after the results.", "structure": {"cell": {"a": 4.852}, "sites": [["Ho", "4a", 0, 0, 0], ["N", "4b", 0.5, 0.5, 0.5]], "relaxed_in": "r²SCAN", "starting_structure": "a measured one from the Crystallography Open Database"}, "values": {"infrared_active_lines": 1, "strongest_line_cm-1": 172, "its_intensity_km_per_mol": 4566, "total_intensity_km_per_mol": 4566, "highest_polar_longitudinal_frequency_cm-1": 534, "lines": [{"frequency_cm-1": 172, "symmetry": "T1u", "relative_intensity": 100, "raman_active": false, "kinetic_energy": "N 92%"}]}, "ground_state": {"method": "r²SCAN", "program": "our DFT code", "energy_above_hull_meV_per_atom": 0, "magnetic_order_without_4f_moments": "none"}, "notes_on_the_results": {"notes": ["The Born charges, as means over directions and each element's atoms, are 4.49 for Ho and −4.49 for N. A flat surface's strongest phonon polariton, at which the permittivity is −1, lies at 513 cm⁻¹.", "The remaining notes are on the crystal's structure and ground state.", "In r²SCAN, a gap as narrow as this crystal's is often half the real one, or less."]}, "run_times": {"this_property": ["Our DFT code, r²SCAN DFPT Γ-point phonons, permittivity and Born charges with their ground state (2 atoms, 9×9×9 k-mesh, 14×14×14 k-mesh for the field's response in a reduced basis, 18×18×18 k-mesh for the sum of the electric susceptibility): 41 s on 4 vCPUs (AMD EPYC).", "Our DFT code, r²SCAN DFPT Γ-point phonons with their ground state (2 atoms, 14×14×14 k-mesh): 19 s on 4 vCPUs (AMD EPYC).", "Together these used 4.0 vCPU-minutes."]}}